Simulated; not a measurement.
{"formula": "Ba2Zn2Sb2O", "space_group": "P6_3/mmc", "property": "phonon spectrum", "method": {"name": "harmonic phonons by finite displacements in r²SCAN+rVV10", "program": "The DFT code for the forces and phonopy 4.13 for the interpolation, with our own scripts for the force constants and sums", "known_error": "In our tests of r²SCAN on insulators without moments, the highest optical frequency at Γ, without any longitudinal shift, was typically 1.3% from the measured one (91 crystals) and the entropy at 298 K 1.2% (62), with nine in ten within about 6 and 4%, but one soft polar mode was 30% too low."}, "notes": ["The force constants are from frozen waves at 4 distinct wavevectors, on a superlattice that is at least 9 Å across.", "The LO–TO splitting is from Born charges and ε∞ found by perturbation theory with r²SCAN.", "The optical frequencies at Γ are without the shift of the longitudinal modes.", "On a superlattice under 10 Å across the displacements may be off by 5% or more, since it has few of the long waves on which they rest.", "The sums over the modes are given whether or not the crystal survives to each temperature, and leave out anharmonicity and thermal expansion.", "An instability between the calculated wavevectors could be missed, as could a weak one to a uniform strain.", "The Debye temperature is that of a Debye spectrum with the same mean frequency, and can lie far from the usual one, which rests on the sound waves.", "The dispersion's lines are in the reciprocal axes of the conventional cell, and run from Γ up to the wave that doubles the primitive cell. A point with * is interpolated, which is least sure for the lowest branches, and can make a real mode imaginary. At ζ = 0 the longitudinal modes have their shift for that direction. On a superlattice under 10 Å across, a low mode with * can be off by half or more, as one was in our test of HfVGe.", "The values leave out spin–orbit coupling.", "The remaining notes are on the crystal's structure and ground state.", "The gap of an oxide of Zn, Cd, In or tetravalent Sn in r²SCAN+rVV10 is often half the real one.", "With spin–orbit coupling a gap in r²SCAN+rVV10 is usually too narrow, so it needn't be nearer the real one than the gap without."], "structure": {"cell": {"a": 4.578, "c": 20.086}, "sites": [["Ba", "2a", 0, 0, 0], ["Ba", "2b", 0, 0, 0.25], ["Zn", "4f", "1/3", "2/3", 0.1493], ["Sb", "4f", "1/3", "2/3", 0.6134], ["O", "2c", "1/3", "2/3", 0.25]], "relaxed_in": "r²SCAN+rVV10", "starting_structure": "a calculated one from the Open Quantum Materials Database"}, "values": {"has_imaginary_modes": false, "highest_frequency_cm-1": 517, "optical_frequencies_at_gamma_cm-1": [38, 38, 45, 45, 53, 68, 70, 70, 74, 74, 89, 89, 96, 96, 100, 100, 105, 106, 114, 127, 137, 139, 140, 164, 164, 164, 164, 165, 165, 166, 166, 181, 182, 275, 275, 276, 276, 458, 516], "highest_longitudinal_frequency_at_gamma_cm-1": 517, "frequencies_at_zone_boundary_cm-1": {"A": [21, 21, 21, 21, 30, 30, 59, 59, 59, 59, 83, 83, 83, 83, 87, 87, 99, 99, 99, 99, 121, 121, 136, 136, 142, 142, 164, 164, 164, 164, 166, 166, 166, 166, 182, 182, 275, 275, 275, 275, 516, 516], "M": [51, 60, 61, 62, 64, 73, 75, 76, 80, 85, 88, 92, 96, 96, 98, 100, 104, 107, 108, 109, 120, 123, 136, 138, 146, 148, 157, 158, 158, 159, 161, 161, 166, 168, 191, 191, 260, 260, 317, 318, 427, 430], "L": [54, 54, 62, 62, 71, 71, 74, 74, 82, 82, 92, 92, 95, 95, 99, 99, 106, 106, 108, 108, 121, 121, 137, 137, 148, 148, 157, 157, 159, 159, 161, 161, 167, 167, 191, 191, 260, 260, 318, 318, 428, 428]}, "dispersion_cm-1": {"(ζ, 0, 0)": {"ζ = 0": [0, 0, 0, 38, 38, 45, 45, 53, 68, 70, 70, 74, 74, 89, 89, 96, 96, 100, 105, 106, 106, 114, 127, 137, 139, 140, 164, 164, 165, 165, 165, 166, 166, 181, 182, 182, 275, 276, 276, 297, 458, 516], "ζ = 1/4*": [38, 46, 49, 56, 56, 56, 70, 72, 73, 81, 81, 87, 91, 95, 100, 101, 103, 103, 104, 108, 112, 115, 115, 117, 133, 134, 160, 162, 162, 164, 170, 172, 175, 175, 183, 183, 268, 268, 310, 311, 434, 437], "ζ = 1/2": [51, 60, 61, 62, 64, 73, 75, 76, 80, 85, 88, 92, 96, 96, 98, 100, 104, 107, 108, 109, 120, 123, 136, 138, 146, 148, 157, 158, 158, 159, 161, 161, 166, 168, 191, 191, 260, 260, 317, 318, 427, 430]}, "(ζ, ζ, 0)": {"ζ = 0": [0, 0, 0, 38, 38, 45, 45, 53, 68, 70, 70, 74, 74, 89, 89, 96, 96, 100, 105, 106, 106, 114, 127, 137, 139, 140, 164, 164, 165, 165, 165, 166, 166, 181, 182, 182, 275, 276, 276, 297, 458, 516], "ζ = 1/3*": [61, 62, 65, 65, 73, 73, 79, 80, 90, 90, 91, 91, 101, 101, 102, 108, 111, 111, 113, 113, 115, 119, 133, 133, 144, 144, 148, 148, 159, 161, 161, 162, 167, 170, 191, 191, 288, 289, 291, 291, 430, 430], "ζ = 1/2": [51, 60, 61, 62, 64, 73, 75, 76, 80, 85, 88, 92, 96, 96, 98, 100, 104, 107, 108, 109, 120, 123, 136, 138, 146, 148, 157, 158, 158, 159, 161, 161, 166, 168, 191, 191, 260, 260, 317, 318, 427, 430]}, "(0, 0, ζ)": {"ζ = 0": [0, 0, 0, 38, 38, 45, 45, 53, 68, 70, 70, 74, 74, 89, 89, 96, 96, 100, 100, 105, 109, 127, 136, 137, 140, 143, 164, 164, 165, 165, 165, 165, 166, 166, 181, 182, 275, 275, 276, 276, 516, 517], "ζ = 1/4*": [11, 11, 15, 31, 31, 44, 51, 51, 66, 66, 75, 79, 79, 87, 87, 97, 97, 98, 100, 100, 115, 125, 136, 136, 141, 143, 164, 164, 164, 164, 165, 165, 166, 166, 181, 182, 275, 275, 276, 276, 516, 516], "ζ = 1/2": [21, 21, 21, 21, 30, 30, 59, 59, 59, 59, 83, 83, 83, 83, 87, 87, 99, 99, 99, 99, 121, 121, 136, 136, 142, 142, 164, 164, 164, 164, 166, 166, 166, 166, 182, 182, 275, 275, 275, 275, 516, 516]}}, "density_of_states": {"bin_width_cm-1": 40, "percent_of_modes": [1, 21, 31, 12, 20, 0, 5, 5, 0, 0, 4, 1, 0]}, "mean_frequency_cm-1": 145, "mean_frequency_by_element_cm-1": {"Ba": 93, "Zn": 142, "Sb": 111, "O": 326}, "debye_temperature_of_the_mean_frequency_K": 279, "widest_gap_cm-1": 109, "branch_groups": [{"branches": 36, "range_cm-1": [0, 191], "kinetic_energy_percent": {"Sb": 33, "Ba": 33, "Zn": 33}}, {"branches": 4, "range_cm-1": [260, 318], "kinetic_energy_percent": {"O": 96}}, {"branches": 2, "range_cm-1": [427, 517], "kinetic_energy_percent": {"O": 94}}], "zero_point_energy_meV_per_atom": 27.1, "vibrational_free_energy_meV_per_atom": {"50 K": 26, "100 K": 21, "200 K": -3, "298 K": -38, "600 K": -187, "1000 K": -445}, "vibrational_entropy_J_per_K_mol_atoms": {"50 K": 5.4, "100 K": 15.2, "200 K": 29.3, "298 K": 38.5, "600 K": 55.4, "1000 K": 68.0}, "isochoric_heat_capacity_J_per_K_mol_atoms": {"50 K": 10.1, "100 K": 17.7, "200 K": 22.3, "298 K": 23.6, "600 K": 24.6, "1000 K": 24.8}, "isochoric_specific_heat_at_298_K_J_per_g_K": 0.249, "mean_on_site_force_constant_N_per_m": {"Ba": 80, "Zn": 88, "Sb": 99, "O": 107}, "rms_displacement_along_one_axis_at_298_K_Å": {"Ba": 0.098, "Zn": 0.1, "Sb": 0.09, "O": 0.098}, "rms_displacement_along_one_axis_at_0_K_Å": {"Ba": 0.039, "Zn": 0.046, "Sb": 0.038, "O": 0.061}, "rms_displacement_by_axis_at_298_K_Å": {"Ba": {"c": 0.101, "perpendicular to c": 0.097}, "Zn": {"c": 0.095, "perpendicular to c": 0.102}, "Sb": {"c": 0.096, "perpendicular to c": 0.088}, "O": {"c": 0.089, "perpendicular to c": 0.103}}}, "ground_state": {"method": "r²SCAN+rVV10", "program": "dft", "energy_above_hull_meV_per_atom": 0, "magnetic_order": "none"}, "notes_on_the_results": {"notes": ["The zone's boundary is listed only where a wave doubles the cell. The softest mode there has 42% of its kinetic energy on Ba, 36% on Sb and 20% on Zn, and moves the atoms mostly perpendicular to c."]}, "run_times": {"this_property": ["r²SCAN+rVV10 single point (14 atoms, 200 k-points): 32 s on 4 vCPUs (AMD EPYC).", "r²SCAN+rVV10 single point, 29 runs: from 31 s (14 atoms, 200 k-points) to 92 s (28 atoms, 100 k-points) on 16 vCPUs (AMD EPYC), summing to 29 min.", "r²SCAN DFPT permittivity and Born charges with their ground state (14 atoms, 98 k-points, 242-point k-mesh for the density and further k-points of its own for the field's response): 2.2 min on 16 vCPUs (AMD EPYC).", "phonopy, phonon spectrum and thermal properties from given force constants (14 atoms): 3 s on 4 vCPUs (Intel Xeon).", "phonopy, phonon density of states from given force constants (14 atoms): 2 s on 4 vCPUs (Intel Xeon).", "phonopy, phonon dispersion from given force constants (14 atoms): 1 s on 4 vCPUs (Intel Xeon).", "Together these used 8.5 vCPU-hours."]}}